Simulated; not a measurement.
{"formula": "BaAg2Se2", "space_group": "Pnma", "property": "effective masses", "method": {"name": "r²SCAN+rVV10 without spin–orbit coupling or phonons, as the bare bands' conductivity masses, averaged over each edge's carriers at 300 K", "program": "The DFT code and BoltzTraP2 26.3.1", "known_error": "In our tests against HSE06 with spin–orbit coupling, r²SCAN's mean masses were 8% off for the electrons of 12 semiconductors and 13% off for the holes of nine, which were mostly too light."}, "notes": ["A carrier's mass is the harmonic mean over directions.", "The distance to the next band is the least at one k-point, among the states within 0.1 eV of the edge.", "The remaining notes are on the crystal's structure and ground state.", "r²SCAN+rVV10 puts Cu's and Ag's filled d levels too high, so such a compound's gap is typically 0.6 to 1.1 eV too narrow, and can close."], "structure": {"cell": {"a": 10.395, "b": 4.364, "c": 11.223}, "sites": [["Ag", "4c", 0.0582, 0.25, 0.0857], ["Ag", "4c", 0.0646, 0.25, 0.5494], ["Ba", "4c", 0.254, 0.25, 0.807], ["Se", "4c", 0.3167, 0.25, 0.5182], ["Se", "4c", 0.4811, 0.25, 0.1883]], "relaxed_in": "r²SCAN+rVV10", "starting_structure": "a calculated one from the Alexandria database"}, "values": {"electron_mass_mₑ": 0.21, "electron_masses_by_direction_mₑ": {"along b": 0.15, "along c": 0.24, "along a": 0.28}, "electron_density_of_states_mass_mₑ": 0.2, "effective_density_of_conduction_states_at_300_K_per_cm3": 2.2e+18, "conduction_bottom_at": "Γ", "distance_to_the_next_conduction_band_eV": 0.93, "hole_mass_mₑ": 0.57, "hole_masses_by_direction_mₑ": {"along b": 0.24, "along a": 1.5, "along c": 2.1}, "hole_density_of_states_mass_mₑ": 0.84, "effective_density_of_valence_states_at_300_K_per_cm3": 1.9e+19, "valence_top_at": "Γ", "distance_to_the_next_valence_band_eV": 0.13}, "ground_state": {"method": "r²SCAN+rVV10", "program": "dft", "energy_above_hull_meV_per_atom": 0, "magnetic_order": "none"}, "run_times": {"this_property": ["r²SCAN+rVV10 single point with band energies, 6 runs (20 atoms, 40 k-points): from 15 s (bands at 28 k-points) to 63 s (bands at 216 k-points) on 16 vCPUs (AMD EPYC), summing to 4.3 min.", "BoltzTraP2, band interpolation and Boltzmann transport (20 atoms, 7 bands, 453 irreducible k-points): 7 s on 4 vCPUs (AMD EPYC).", "Together these used 69 vCPU-minutes."]}}